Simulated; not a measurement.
{"formula": "CoSc7Br12", "space_group": "R-3", "property": "band gap under pressure", "method": {"name": "r²SCAN+rVV10, from cells of slightly less and more volume with the shape and atoms relaxed, at 0 K", "program": "dft", "known_error": "In our tests of r²SCAN on nine mostly stiff crystals without moments, the gap's dE/d ln V was on average 1.0 eV from the measured one and its dE/dP 7 meV per GPa, though a soft crystal's error per GPa can be many times that."}, "caution": "The crystal's structure or ground state is in some doubt; see the notes after the results.", "structure": {"cell": {"a": 13.754, "c": 9.57}, "sites": [["Co", "3a", 0, 0, 0], ["Sc", "3b", 0, 0, 0.5], ["Sc", "18f", 0.0444, 0.1609, 0.8593], ["Br", "18f", 0.0198, 0.5874, 0.6587], ["Br", "18f", 0.0501, 0.1761, 0.3383]], "relaxed_in": "r²SCAN+rVV10", "starting_structure": "a calculated one from the Materials Project"}, "values": {"gap_slope_with_pressure_meV_per_GPa": -66.2, "gap_slope_with_log_volume_eV": 1.96, "least_direct_gap_slope_with_log_volume_eV": 1.89, "hydrostatic_bulk_modulus_GPa": 29.5}, "ground_state": {"method": "r²SCAN+rVV10", "program": "dft", "energy_above_hull_meV_per_atom": 0, "band_gap_eV": 0.22, "magnetic_order": "none"}, "notes_on_the_results": {"notes": ["With 1% less and more volume (steps of 0.01 in ln V), and the shape and atoms relaxed, the pressure changes by +0.31 and −0.29 GPa, which is a bulk modulus of 29.5 GPa. Each 1% of volume changes a by 0.33% and c by 0.34%.", "The r²SCAN+rVV10 gap changes by −20 meV when squeezed and by +19 meV when stretched, so dE/d ln V is 1.96 eV and dE/dP is −66.2 meV per GPa.", "The least direct gap changes by −19 meV when squeezed and by +19 meV when stretched, so its dE/d ln V is 1.89 eV and its dE/dP is −64.1 meV per GPa.", "The remaining notes are on the crystal's structure and ground state.", "In r²SCAN+rVV10, a gap as narrow as this crystal's is often half the real one, or less."]}, "run_times": {"this_property": ["r²SCAN+rVV10 relaxation in a fixed cell, 7 runs (20 atoms, 100 k-points): from 19 s (2 steps) to 35 s (4 steps) on 16 vCPUs (AMD EPYC), summing to 3.1 min.", "r²SCAN+rVV10 single point with band energies, 3 runs (20 atoms, 54 k-points, bands at 54 k-points): 17 to 21 s each on 16 vCPUs (AMD EPYC), summing to 55 s.", "Together these used 64 vCPU-minutes."]}}